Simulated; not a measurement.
{"formula": "CrNi2Cu", "space_group": "P4/mmm", "property": "electric field gradients and quadrupole couplings", "method": {"name": "r²SCAN", "program": "our DFT code", "known_error": "In our tests on 74 crystals, none a known magnet or with a U, 83 quadrupole couplings lay typically 10% from the measured ones, but small ones can be far off, and in four salts with nearly degenerate d orbitals Fe's Mössbauer splittings were mostly 1.6 to 3 times too large."}, "notes": ["The gradients are for atoms at rest. Vzz is the tensor's principal value of largest size. A coupling is the size of eQVzz/h, for the isotope's tabulated quadrupole moment Q (Stone, IAEA, INDC(NDS)-0833, 2021).", "The gradient at Ni is less sure than the known error says. In our repeats of gradients over 0.3 × 10²¹ V/m² that passed our other checks, our DFT code's and VASP's sizes differed by over a quarter at 17 of 48 sites of Ni and 12 of 44 of Ir, against 4% of all others.", "The gradients are those of the magnetic state, whose order, uneven filling of the orbitals or slight distortion can give a site a gradient or an asymmetry that the structure's symmetry forbids. Where it makes a site's atoms differ, the largest is given. An NQR line leaves out the hyperfine field of that order, which would split it.", "The remaining notes are on the crystal's structure and ground state.", "r²SCAN puts the magnetic metals Cr, Fe and Co too low in energy beside many of their compounds, so one that has been made can seem unstable, most of all where that element is among its competing phases.", "r²SCAN can give a metal moments that are too large, or that the real one lacks, and can choose the wrong order."], "caution": "Some of these results are doubtful; see the notes after them.", "values": {"sites": {"Cr": {"Vzz_1e21_V_per_m2": -0.87, "asymmetry": 0.0, "isotope": "53Cr", "quadrupole_coupling_size_MHz": 3.15, "highest_NQR_line_MHz": 1.58}, "Ni": {"Vzz_1e21_V_per_m2": 1.04, "asymmetry": 0.0, "isotope": "61Ni", "quadrupole_coupling_size_MHz": 4.08, "highest_NQR_line_MHz": 2.04}, "Cu": {"Vzz_1e21_V_per_m2": 0.86, "asymmetry": 0.0, "Vzz_axis": "along c", "isotope": "63Cu", "quadrupole_coupling_size_MHz": 4.55, "highest_NQR_line_MHz": 2.28}}}, "structure": {"cell": {"a": 2.527, "c": 7.029}, "sites": [["Cr", "1a", 0, 0, 0], ["Ni", "2h", 0.5, 0.5, 0.2534], ["Cu", "1b", 0, 0, 0.5]], "relaxed_in": "r²SCAN", "starting_structure": "a calculated one from the Alexandria database"}, "ground_state": {"method": "r²SCAN", "program": "our DFT code", "energy_above_hull_meV_per_atom": 23, "magnetic_order": "antiferromagnetic"}, "notes_on_the_results": {"notes": ["By Löwdin's projections, Cu's d orbitals hold 9.75 electrons, and dxy + dx²−y² − (dxz + dyz)/2 − dz² is +0.02, with z along the axis of Vzz. These counts move charge from anions to cations, so they compare only between sites with like neighbours, and to about 0.03 electron. A positive imbalance makes Vzz more positive, but uneven p orbitals, which aren't counted, often outweigh it.", "At Cr and Ni, a coarser mesh of k-points may change the gradient by up to a quarter, or by 0.04 × 10²¹ V/m² where it is small."]}, "run_times": {"this_property": ["Our DFT code, r²SCAN single point with electric field gradients, 2 runs (8 atoms, spin-polarised): 42 s (1,944 k-points) and 98 s (4,096 k-points) on 16 vCPUs (AMD EPYC).", "Our DFT code, r²SCAN single point (8 atoms, 1,125 k-points, spin-polarised): 90 s on 4 vCPUs (AMD EPYC).", "Together these used 43 vCPU-minutes."]}}